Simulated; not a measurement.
{"formula": "SrMnO4", "space_group": "P2_1/c", "property": "electronic permittivity and Born charges", "method": {"name": "HSE06 perturbation theory, with the ions held, on the structure from r²SCAN+U (U = 1.7 eV on Mn), in its magnetic order", "program": "dft", "known_error": "In our tests of HSE06 on 15 magnetic insulators, beside four in which it gave no value or didn't finish, the electronic permittivity was typically 6% from the measured one, and no crystal's mean error was much over 10%, except in two compounds of Eu, whose values were 20 and 51% too high."}, "notes": ["The indices and the reflectance, at normal incidence, hold well below the gap and above the vibrations, and the polarisability is by Clausius and Mossotti's relation. A single permittivity is a mean over directions, and the single index and the reflectance follow from the mean electronic permittivity. The principal indices are listed lowest first, and the birefringence is their spread.", "Tensors have x along a and y in the plane of a and b, and a Born tensor is that of the atom at its site's listed position, with a row for each direction of the field. An element's sites are numbered in the structure's order.", "The structure's stability wasn't tested in HSE06.", "The remaining notes are on the crystal's structure and ground state.", "In our tests on oxides, the gap in r²SCAN with a U missed measured ones by 0.5 eV on average, and was about as often too wide as too narrow.", "r²SCAN+U can choose the wrong magnetic order, or give one to a crystal that really has none."], "caution": "Some of these results are doubtful; see the notes after them.", "structure": {"cell": {"a": 6.722, "b": 7.374, "c": 8.569, "beta": 126.45}, "sites": [["Sr", "4e", 0.1721, 0.1577, 0.2729], ["Mn", "4e", 0.3101, 0.6651, 0.1975], ["O", "4e", 0.1143, 0.664, 0.6195], ["O", "4e", 0.2042, -0.0041, 0.7618], ["O", "4e", 0.3268, 0.6038, 0.0225], ["O", "4e", 0.4085, 0.2187, 0.1215]], "relaxed_in": "r²SCAN+U (U = 1.7 eV on Mn)", "starting_structure": "a guess, made by putting other elements into another crystal's structure, and relaxing or resizing it with learned potentials"}, "values": {"electronic_permittivity": 3.5, "refractive_index": 1.87, "principal_refractive_indices": [1.815, 1.846, 1.948], "birefringence": 0.133, "reflectance_below_the_gap": 0.092, "electronic_polarisability_Å3_per_formula_unit": 9.27, "electronic_permittivity_tensor": [[3.79, 0, 0.03], [0, 3.41, 0], [0.03, 0, 3.3]], "born_charges_e": [{"site": "Sr", "mean": 2.88, "tensor": [[3.11, 0.49, 0.04], [-0.02, 2.8, -0.08], [0.01, -0.26, 2.73]]}, {"site": "Mn", "mean": 3.09, "tensor": [[3.92, -0.36, 0.04], [-0.09, 2.97, 0.3], [0.02, 0.24, 2.38]]}, {"site": "O1", "mean": -1.63, "tensor": [[-1.74, -1.12, -0.39], [-0.92, -2.05, -0.42], [-0.31, -0.27, -1.09]]}, {"site": "O2", "mean": -1.48, "tensor": [[-1.79, 0.81, 0.22], [0.88, -1.97, -0.25], [0.24, -0.3, -0.67]]}, {"site": "O3", "mean": -1.44, "tensor": [[-1.77, 0.4, 0.87], [0.37, -0.95, -0.65], [0.78, -0.5, -1.6]]}, {"site": "O4", "mean": -1.42, "tensor": [[-1.72, 0.19, -0.78], [0.37, -0.8, 0.57], [-0.75, 0.46, -1.75]]}]}, "ground_state": {"method": "r²SCAN+U", "program": "dft", "energy_above_hull_meV_per_atom": 110, "magnetic_order": "ferromagnetic", "kind_of_order_is_decided_in_this_method": false}, "notes_on_the_results": {"notes": ["Where the gap without exact exchange is narrow or closed, as it is here, HSE06's electronic permittivity can be far off.", "The remaining notes are on the crystal's structure and ground state.", "The magnetic order is undecided, since the lowest states are too close to rank with confidence.", "The gap depends on the order: in r²SCAN+U and on the same k-points, another state, with opposed spins and no net moment, has a gap that is 0.25 eV wider."]}, "run_times": {"this_property": ["HSE06 single point (24 atoms, 24 k-points, spin-polarised): 10 min on 16 vCPUs (Intel Xeon).", "HSE06 DFPT permittivity and Born charges with their ground state (24 atoms, 24 k-points, further k-points of its own for the field's response, spin-polarised): 13 min on 32 vCPUs (Intel Xeon).", "Together these used 9.5 vCPU-hours."]}}